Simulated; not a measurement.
{"property": "hyperfine couplings of a paramagnetic defect, as ESR and ENDOR would see them", "host": "crystalline InGaZnO₄, with Ga and Zn ordered in rows", "formula": "InGaZnO4", "defect": "Si on a site of Ga next to a vacancy of Zn", "symbol": "Si_Ga–v_Zn", "charge": 0, "spin_S": "1/2", "method": "Every coupling is calculated by DFT, and not measured, in the plane-wave PAW program VASP 6.6.1 (a patched build), with the tensors as in Szász, Hornos, Marsman and Gali (Phys. Rev. B 88, 075202). Each is under its method's name: the screened hybrid HSE06; DD-PBE0, an unscreened hybrid with a share of 1/ε∞ = 0.247 of exact exchange (with ε∞ from r²SCAN in our DFT code); the meta-GGA r²SCAN; or the GGA PBEsol. With less exact exchange a trapped carrier tends to spread further. The cell has 168 sites, on r²SCAN's lattice from our DFT code, with the Γ point alone, a cutoff of 405 eV and the PAW files Ga_d_GW, In_d, O, Si_GW and Zn_GW. The starting structure and the spin came from an earlier search over sites, shapes and spins, in r²SCAN and HSE06 in our DFT code. HSE06 relaxed it at that spin, aiming at forces under 0.05 eV/Å. Each method was then made self-consistent at that one structure and spin, from HSE06's orbitals. The contact term includes VASP's perturbative term for the core's polarisation at O, which VASP finds with a GGA's potential in every method. It leaves out the frozen core's polarisation at Ga, In, Si and Zn. The calculation is scalar-relativistic, with no spin–orbit coupling, and so has no g shift and no orbital term. It has no vibrations either. Nuclear spins, moments and abundances are from EasySpin's table, after Stone (IAEA INDC(NDS)-0658 and 0650). For Zn the quadrupole moment is from Stone's later table (INDC(NDS)-0833).", "lab_check": "For nuclei other than transition-metal guests' own, the method passed its check against 73 measured couplings of 45 centres: HSE06's median error in a coupling's size was 7%, with 65 within 30%. DD-PBE0's was 7%, r²SCAN's 10% and PBEsol's 19%. HSE06's median error in 16 measured quadrupole couplings' sizes was 8%, and 58 of 71 centres had the point group of their source's model. Signs weren't checked, and many of the measured values were read from abstracts or from others' tables. Another 8 measured centres have no finished calculation.", "known_error": "In tests in HSE06 on a few centres, the largest coupling of the atom with the most spin changed by up to 7% in a cell twice as large (5 centres, in SiC, AlN, Si₃N₄ and HfO₂), by up to 3% with a higher cutoff and finer grids (9 centres), and by under 1% when relaxed further (10). In the first two of those tests, weaker couplings changed by up to 11% and 6%. All of those were at the Γ point. For five more centres in smaller cells of InGaZnO₄, In₂O₃ and ZnO, three of them at a mean-value point, the higher cutoff and finer grids changed none by over 4%. In narrower gaps the spin reaches further, and the errors are larger: for Se⁺ in Si, in PBEsol, 512 sites on a mesh changed the nearest Si's coupling by about 20%, and a weaker one by over a factor of two. Each PAW file was tested on a few small radicals or free ions, against all-electron X2C in PySCF in the same functional, with the coupling's operator by our own code. Each isotope below has VASP's error in a for the worst test with s-like spin, and for the worst with pure p or d spin, whose a comes from polarisation alone, where there was such a test. Those errors are percentages of the all-electron HSE06 value, and a positive one lies on the side away from zero. With p or d spin, much of r²SCAN's and PBEsol's difference from HSE06 in a is this error in the core's treatment, so b and the atoms' spins compare the functionals more fairly. The field gradients weren't tested in that way. Quadrupole couplings of B, Zn, Ga, Ge and In may be somewhat off. Searching 61 defects again, with three times the random moves, found a lower state at 7 of their 183 stable charges (4%).", "definitions": "Couplings are for H = S·A·I, with the state's whole spin S, and include the sign of the isotope's magnetic moment. The isotropic part a is the contact term. The axial part b is half of the dipolar principal value of largest size, so an axial tensor has a + 2b along its axis and a − b across it. At g = 2, 28.0 MHz splits a line by 1 mT. Vzz is the electric field gradient's principal value of largest size, and η is |Vxx − Vyy|/|Vzz|. In the methods other than HSE06, b and Vzz are from the principal values whose axes lie nearest to HSE06's. An atom's spin is the net spin, in electrons, of all the space that is nearer to it than to any other atom, so a vacancy's is shared among its neighbours. The parts by angular momentum are those within its PAW sphere, which misses much of a diffuse orbital and can take in some of a neighbour's. Places are in Å from the defect's middle. They and the axes are in the Cartesian frame of the primitive cell below. A small v is a vacancy.", "notes": ["In the search this charge was never the lowest, at any Fermi level in the gap, so it would be seen only out of equilibrium, as after light or irradiation."], "structure_in_HSE06": {"in_words": "One Si lies 0.30 Å from a 5-fold site of Ga, with 4 O at 1.62 to 1.68 Å. A 5-fold site of Zn is empty, 3.38 Å from the Si.", "atoms_as_element_x_y_z_spin": ["Si -1.69 -0.03 -0.11 0.00", "O -0.42 -0.92 0.34 0.00", "O -3.10 -0.78 0.26 0.00", "O -1.70 1.60 0.29 0.00", "O -1.65 0.02 -1.79 0.00", "O 3.47 -0.90 0.38 0.86", "O 1.67 -0.03 -1.94 0.03", "O 1.77 2.03 0.59 0.00", "O 1.76 0.04 2.59 0.00", "O -1.72 -0.01 2.60 0.00"]}, "spin_on_all_atoms_by_element": {"HSE06": {"Ga": -0.01, "In": 0.0, "O": 1.01, "Si": 0.0, "Zn": 0.01}, "DD-PBE0": {"Ga": -0.01, "In": 0.0, "O": 1.01, "Si": 0.0, "Zn": 0.01}, "r²SCAN": {"Ga": -0.02, "In": 0.0, "O": 1.0, "Si": 0.0, "Zn": 0.02}, "PBEsol": {"Ga": -0.01, "In": 0.0, "O": 0.98, "Si": 0.0, "Zn": 0.03}}, "isotopes": {"²⁹Si": {"I": "1/2", "γ/2π_MHz/T": -8.465, "natural_abundance_percent": 4.6832, "tests_on_radicals": {"with s-like spin": {"all_electron_a_in_HSE06_MHz": -416, "VASP's_error_percent": {"HSE06": 1, "r²SCAN": -5, "PBEsol": 2}}, "with pure p spin": {"all_electron_a_in_HSE06_MHz": -145, "VASP's_error_percent": {"HSE06": 3, "r²SCAN": -15, "PBEsol": 8}}, "VASP's_error_in_b_in_HSE06_percent": -1}}, "¹⁷O": {"I": "5/2", "γ/2π_MHz/T": -5.774, "Q_barn": -0.0256, "natural_abundance_percent": 0.038, "tests_on_radicals": {"with s-like spin": {"all_electron_a_in_HSE06_MHz": -275, "VASP's_error_percent": {"HSE06": 3, "r²SCAN": 15, "PBEsol": 6}}, "with pure p spin": {"all_electron_a_in_HSE06_MHz": -58.8, "VASP's_error_percent": {"HSE06": 5, "r²SCAN": 69, "PBEsol": 19}}, "VASP's_error_in_b_in_HSE06_percent": 2}}, "⁶⁹Ga": {"I": "3/2", "γ/2π_MHz/T": 10.248, "Q_barn": 0.171, "natural_abundance_percent": 60.108, "tests_on_radicals": {"with s-like spin": {"all_electron_a_in_HSE06_MHz": 1783, "VASP's_error_percent": {"HSE06": -1, "r²SCAN": -3, "PBEsol": 0}}, "with pure p spin": {"all_electron_a_in_HSE06_MHz": -310, "VASP's_error_percent": {"HSE06": 22, "r²SCAN": 31, "PBEsol": 5}}, "VASP's_error_in_b_in_HSE06_percent": -2}}, "⁶⁷Zn": {"I": "5/2", "γ/2π_MHz/T": 2.669, "Q_barn": 0.122, "natural_abundance_percent": 4.1, "tests_on_radicals": {"with s-like spin": {"all_electron_a_in_HSE06_MHz": 577, "VASP's_error_percent": {"HSE06": -2, "r²SCAN": -1, "PBEsol": 0}}, "VASP's_error_in_b_in_HSE06_percent": 3}}, "¹¹⁵In": {"I": "9/2", "γ/2π_MHz/T": 9.386, "Q_barn": 0.77, "natural_abundance_percent": 95.71, "tests_on_radicals": {"with s-like spin": {"all_electron_a_in_HSE06_MHz": 3007, "VASP's_error_percent": {"HSE06": -3, "r²SCAN": 0, "PBEsol": 1}}, "with pure p spin": {"all_electron_a_in_HSE06_MHz": -489, "VASP's_error_percent": {"HSE06": -3, "r²SCAN": 2, "PBEsol": -2}}, "VASP's_error_in_b_in_HSE06_percent": 0}}}, "about_the_shells": "No symmetry was imposed on the runs. The approximate point group has those of the crystal's operations that keep the nearby atoms within 0.07 Å (0.2 Å in a flexible network, if its bonds match), and the main spins and their couplings within 15%, in HSE06 or on a mesh if one was run. Spins and tensors are averaged over it, since the supercell and its k-point often have less symmetry than the defect. Where they split like nuclei by more than that, the group found is too low. A shell is the nuclei of one element that lie about as far from the defect's middle and whose principal values match within about 5% of the largest, by symmetry or by chance. Its values are their mean, and its place, neighbours and axis are those of one of them. Only the defect's own atoms, those with the most spin and the most strongly coupled are given, and none that lies nearly as close to the defect's image in the next cell. The values are for one frozen structure, whose spin can be gathered on fewer atoms than ESR finds. A real centre that hops or tunnels between like distortions shows their average, and one on another of the host's sites may differ.", "approximate_point_group": "C1", "shells": [{"nucleus": "²⁹Si", "count": 1, "role": "the defect's own", "place_Å": "-1.69 -0.03 -0.11", "from_the_nearest_atom_with_the_most_spin_Å": 5.26, "neighbours": "4 O at 1.62 to 1.68 Å", "spin_on_each_atom": {"HSE06": 0.0, "DD-PBE0": 0.0, "r²SCAN": 0.0, "PBEsol": 0.0}, "isotropic_a_MHz": {"HSE06": 0.03, "DD-PBE0": 0.02, "r²SCAN": 0.03, "PBEsol": 0.12}, "axial_b_MHz": {"HSE06": -0.11, "DD-PBE0": -0.11, "r²SCAN": -0.11, "PBEsol": -0.11}, "principal_values_in_HSE06_MHz": [-0.2, 0.16, 0.13], "axis_of_b_in_HSE06": "0.99 -0.11 0.01"}, {"nucleus": "¹⁷O", "count": 1, "role": "the one with the most spin in HSE06", "place_Å": "3.47 -0.90 0.38", "neighbours": "1 Ga at 1.89 Å and 1 Zn at 1.99 Å", "spin_on_each_atom": {"HSE06": 0.855, "DD-PBE0": 0.856, "r²SCAN": 0.762, "PBEsol": 0.602}, "spin_in_its_sphere_in_HSE06": {"s": 0.012, "p": 0.688}, "isotropic_a_MHz": {"HSE06": -47.5, "DD-PBE0": -47.1, "r²SCAN": -92.7, "PBEsol": -22.8}, "core's_part_of_a_in_HSE06_MHz": 109, "axial_b_MHz": {"HSE06": -127, "DD-PBE0": -128, "r²SCAN": -115, "PBEsol": -88.9}, "principal_values_in_HSE06_MHz": [-302, 80.5, 79.3], "axis_of_b_in_HSE06": "0.48 -0.26 0.84", "quadrupole_coupling_eQVzz/h_MHz": {"HSE06": -13.8, "DD-PBE0": -13.9, "r²SCAN": -11.9, "PBEsol": -8.15}, "η_in_HSE06": 0.41}, {"nucleus": "⁶⁹Ga", "count": 1, "place_Å": "5.07 0.09 0.14", "from_the_nearest_atom_with_the_most_spin_Å": 1.89, "neighbours": "5 O at 1.87 to 2.18 Å", "spin_on_each_atom": {"HSE06": -0.009, "DD-PBE0": -0.009, "r²SCAN": -0.009, "PBEsol": -0.006}, "spin_in_its_sphere_in_HSE06": {"s": -0.006, "p": -0.01, "d": 0.002}, "isotropic_a_MHz": {"HSE06": -98.1, "DD-PBE0": -97.3, "r²SCAN": -98.5, "PBEsol": -87.2}, "axial_b_MHz": {"HSE06": -0.99, "DD-PBE0": -1.0, "r²SCAN": -1.18, "PBEsol": -1.16}, "principal_values_in_HSE06_MHz": [-100, -97.9, -96.3], "axis_of_b_in_HSE06": "-0.68 -0.06 0.73", "quadrupole_coupling_eQVzz/h_MHz": {"HSE06": -11.4, "DD-PBE0": -11.4, "r²SCAN": -10.2, "PBEsol": -8.84}, "η_in_HSE06": 0.26}, {"nucleus": "⁶⁹Ga", "count": 1, "place_Å": "3.32 -0.88 2.82", "from_the_nearest_atom_with_the_most_spin_Å": 2.45, "neighbours": "4 O at 1.83 to 1.88 Å", "spin_on_each_atom": {"HSE06": -0.005, "DD-PBE0": -0.005, "r²SCAN": -0.005, "PBEsol": -0.003}, "spin_in_its_sphere_in_HSE06": {"s": -0.003, "p": -0.005, "d": 0.002}, "isotropic_a_MHz": {"HSE06": -51.2, "DD-PBE0": -50.9, "r²SCAN": -49.9, "PBEsol": -33.8}, "axial_b_MHz": {"HSE06": 0.94, "DD-PBE0": 0.94, "r²SCAN": 0.85, "PBEsol": 0.59}, "principal_values_in_HSE06_MHz": [-52.7, -51.5, -49.3], "axis_of_b_in_HSE06": "0.63 -0.11 0.77", "quadrupole_coupling_eQVzz/h_MHz": {"HSE06": -17.9, "DD-PBE0": -17.9, "r²SCAN": -16.9, "PBEsol": -16.0}, "η_in_HSE06": 0.55}, {"nucleus": "¹⁷O", "count": 1, "place_Å": "4.91 -0.05 2.30", "from_the_nearest_atom_with_the_most_spin_Å": 2.54, "neighbours": "2 Ga at 1.87 to 2.18 Å and 2 Zn at 2.01 to 2.03 Å", "spin_on_each_atom": {"HSE06": 0.074, "DD-PBE0": 0.073, "r²SCAN": 0.088, "PBEsol": 0.095}, "spin_in_its_sphere_in_HSE06": {"s": 0.002, "p": 0.067}, "isotropic_a_MHz": {"HSE06": -12.6, "DD-PBE0": -12.6, "r²SCAN": -13.5, "PBEsol": -4.43}, "core's_part_of_a_in_HSE06_MHz": 11.1, "axial_b_MHz": {"HSE06": -13.4, "DD-PBE0": -13.4, "r²SCAN": -15.6, "PBEsol": -15.8}, "principal_values_in_HSE06_MHz": [-39.5, 0.9, 0.68], "axis_of_b_in_HSE06": "0.50 0.43 0.75", "quadrupole_coupling_eQVzz/h_MHz": {"HSE06": -2.92, "DD-PBE0": -2.92, "r²SCAN": -2.77, "PBEsol": -2.64}, "η_in_HSE06": 0.21}, {"nucleus": "¹⁷O", "count": 1, "place_Å": "1.67 -0.03 -1.94", "from_the_nearest_atom_with_the_most_spin_Å": 3.07, "neighbours": "3 In at 2.09 to 2.10 Å", "spin_on_each_atom": {"HSE06": 0.029, "DD-PBE0": 0.029, "r²SCAN": 0.063, "PBEsol": 0.114}, "spin_in_its_sphere_in_HSE06": {"s": 0.001, "p": 0.027}, "isotropic_a_MHz": {"HSE06": -8.13, "DD-PBE0": -8.11, "r²SCAN": -14.2, "PBEsol": -10.6}, "core's_part_of_a_in_HSE06_MHz": 4.29, "axial_b_MHz": {"HSE06": -5.31, "DD-PBE0": -5.23, "r²SCAN": -10.4, "PBEsol": -17.2}, "principal_values_in_HSE06_MHz": [-18.7, -2.93, -2.7], "axis_of_b_in_HSE06": "0.51 -0.28 0.81", "quadrupole_coupling_eQVzz/h_MHz": {"HSE06": 3.49, "DD-PBE0": 3.51, "r²SCAN": 2.92, "PBEsol": 2.08}, "η_in_HSE06": 0.15}, {"nucleus": "⁶⁷Zn", "count": 1, "place_Å": "3.30 -2.86 0.08", "from_the_nearest_atom_with_the_most_spin_Å": 1.99, "neighbours": "4 O at 1.97 to 1.99 Å", "spin_on_each_atom": {"HSE06": 0.001, "DD-PBE0": 0.001, "r²SCAN": 0.005, "PBEsol": 0.008}, "spin_in_its_sphere_in_HSE06": {"s": -0.004, "p": -0.006, "d": 0.009}, "isotropic_a_MHz": {"HSE06": -15.8, "DD-PBE0": -15.6, "r²SCAN": -16.3, "PBEsol": -14.8}, "axial_b_MHz": {"HSE06": -1.1, "DD-PBE0": -1.1, "r²SCAN": -1.55, "PBEsol": -1.63}, "principal_values_in_HSE06_MHz": [-18.0, -14.8, -14.5], "axis_of_b_in_HSE06": "0.76 0.11 -0.63", "quadrupole_coupling_eQVzz/h_MHz": {"HSE06": 8.6, "DD-PBE0": 8.64, "r²SCAN": 8.28, "PBEsol": 7.29}, "η_in_HSE06": 0.31}, {"nucleus": "¹¹⁵In", "count": 1, "place_Å": "1.69 1.89 -2.80", "from_the_nearest_atom_with_the_most_spin_Å": 4.59, "neighbours": "6 O at 2.10 to 2.28 Å", "spin_on_each_atom": {"HSE06": 0.0, "DD-PBE0": 0.0, "r²SCAN": 0.0, "PBEsol": 0.0}, "isotropic_a_MHz": {"HSE06": -13.8, "DD-PBE0": -13.2, "r²SCAN": -29.9, "PBEsol": -44.6}, "axial_b_MHz": {"HSE06": 0.43, "DD-PBE0": 0.43, "r²SCAN": 0.78, "PBEsol": 1.34}, "principal_values_in_HSE06_MHz": [-14.3, -14.1, -12.9], "axis_of_b_in_HSE06": "-0.02 0.94 -0.35", "quadrupole_coupling_eQVzz/h_MHz": {"HSE06": 227, "DD-PBE0": 227, "r²SCAN": 214, "PBEsol": 215}, "η_in_HSE06": 0.71}], "agreement_between_methods": {"about": "Each is against HSE06. The overlap is 1 − Σ|s − s′|/Σ(|s| + |s′|) over all atoms, and is 1 where their spins are the same. The counts and the mean are over the shells above that have a principal value of 5 MHz or more in HSE06, and the mean is of the changes' sizes, in the principal value whose axis lies nearest to that of HSE06's largest. DD-PBE0 has nearly HSE06's share of exact exchange in this host, so their agreement is little test.", "DD-PBE0": {"overlap_of_the_atoms'_spins": 1.0, "shells_with_the_same_sign_of_a": "7 of 7", "same_strongest_shell": true, "mean_change_in_the_largest_principal_value_percent": 1}, "r²SCAN": {"overlap_of_the_atoms'_spins": 0.91, "shells_with_the_same_sign_of_a": "7 of 7", "same_strongest_shell": true, "mean_change_in_the_largest_principal_value_percent": 34}, "PBEsol": {"overlap_of_the_atoms'_spins": 0.75, "shells_with_the_same_sign_of_a": "7 of 7", "same_strongest_shell": true, "mean_change_in_the_largest_principal_value_percent": 65}}, "host_crystal": {"space_group": "P2/m", "primitive_cell_Å": ["6.6346 0.0248 0.0275", "-1.6479 2.8543 0.0000", "1.6985 0.9806 8.6074"], "supercell_matrix": [[-2, -3, 1], [0, 3, -1], [-1, -3, -1]], "nearest_image_Å": 13.2}, "run_times": ["a rough start in PBEsol or PBEsol+U, an HSE06 relaxation, and the couplings in HSE06 and then in the three other methods, in VASP (167 atoms): 8,759 s on 32 vCPUs (Intel Xeon)."]}